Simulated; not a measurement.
{"subject": "GaSb with C on 6.25% of the Sb sites (1.1×10²¹ cm⁻³)", "series": ["Dopants on 6.25% of the Sb sites of GaSb (1.1×10²¹ cm⁻³)", "C on Sb in GaSb"], "host": {"name": "GaSb", "space_group": "F-43m", "conventional_vectors_ang": {"a": [0.0, 0.0, -6.105], "b": [0.0, 6.105, 0.0], "c": [6.105, 0.0, 0.0]}, "about": "Its lattice was relaxed beforehand in our DFT code, with r²SCAN+rVV10.", "conduction_edge_at": "Γ", "valence_edge_at": "Γ"}, "cell": {"about": "One neutral dopant in a periodic cell with the undoped lattice, so the dopants form an ordered array, all of them substitutional, with no pairs, clusters or compensating defects. It doesn't show whether so much can be dissolved, or how much of it would be active in a real sample. In particular, one neutral dopant can't form a negative DX centre by taking another's electron.", "formula": "Ga16Sb15C", "nearest_dopants_apart_ang": 10.6, "vectors_ang": [[-6.105, 6.105, 6.105], [6.105, -6.105, 6.105], [6.105, 6.105, -6.105]]}, "structure": {"method": "r²SCAN in VASP 6.6.1 (our patched build), on a k-mesh of 3×3×3, through Γ, with our own optimiser. PBEsol first relaxed 6 starts with no symmetry in a cell of 64 atoms: the dopant on its site, with its neighbours moved out or in, with a bond broken in either of two ways, and shaken. r²SCAN then relaxed the lowest few there, each with the symmetry that it nearly had, and the best once more with no symmetry and a bond stretched. The lowest, and up to three others that might be lower at this concentration, were then relaxed in this cell. A form with less symmetry is taken only if it's lower by about 0.03 eV. In r²SCAN, a dopant whose valence differs from the replaced atom's began with a moment, and unless one is given lost it, or was lower without it. A hybrid's own relaxation, which wasn't run, might trap a carrier that this leaves free.", "site": "Sb site, beside 4 Ga", "point_group": "-43m", "keeps_the_site's_symmetry": true, "dopant's_move_ang": 0.0, "bonds_ang": ["Ga 2.078", "Ga 2.078", "Ga 2.078", "Ga 2.078"], "the_replaced_atom's_bonds_ang": ["Ga 2.643", "Ga 2.643", "Ga 2.643", "Ga 2.643"], "atoms_near_the_dopant_ang": ["C 0.000 0.000 0.000", "Ga -1.200 1.200 1.200", "Ga -1.200 -1.200 -1.200", "Ga 1.200 1.200 -1.200", "Ga 1.200 -1.200 1.200", "Sb 0.018 -2.962 2.962", "Sb 0.018 2.962 -2.962", "Sb -2.962 0.018 2.962", "Sb 2.962 2.962 -0.018", "Sb 2.962 -0.018 2.962", "Sb -2.962 2.962 0.018", "Sb -0.018 -2.962 -2.962", "Sb 2.962 0.018 -2.962", "Sb 2.962 -2.962 0.018", "Sb -2.962 -0.018 -2.962", "Sb -2.962 -2.962 -0.018", "Sb -0.018 2.962 2.962"]}, "lattice_strain": {"method": "r²SCAN in VASP 6.6.1 (our patched build): the doped cell's stress, less the undoped cell's and corrected for the plane waves' cutoff and the forces left on its atoms, over the host's stiffness. This is the strain that would free the cell, to first order, averaged over the dopant's orientations. It includes the free carriers' own effect. The bands below are at the undoped lattice, and the gap's further change is the undoped host's under this strain, in r²SCAN.", "known_error": "Against measured lattices, for 17 dopants in Si, Ge, diamond, GaAs, GaSb and two oxides, the median error in the strain over the dopants' density was 0.25 Å³, or 9%, with every sign right, which passed our check. In those oxides, Nb's in SrTiO₃ was 1% too large, and Sn's in In₂O₃ 37% too small. It has no layered host.", "mean_linear_strain_percent": -1.599, "linear_strain_over_the_dopants'_density_ang3": -14.55, "gap's_further_change_eV": 0.366}, "bands": {"method": "Each method is a self-consistent run in VASP 6.6.1 (our patched build) on the structure above, with a Gaussian smearing of 0.08 eV and no spin–orbit coupling. Our own script unfolds its orbitals by projecting them on the host's Bloch states. A doped cell's band edge is where most of the weight of the host's edge state has gone, so the dopant's own states may lie in the gap beyond it. Where the dopant splits degenerate states, an edge or valley is the mean of those that fold onto one k-point of the cell. Changes are from the same cell with no dopant, and an edge's own shift is against the mean potential at the cores of the host's atoms beyond the dopant's neighbours. A share on an atom is that of the weight within all the atoms' spheres. Carriers count as free where over half of their orbital (or 35%, if that gives a whole number of them) lies on the host's few states nearest the edge, or nearly all on its nearest dozen, and the edge itself holds some. Two filled orbitals that share one such state evenly count as one. The plane waves reach 430 eV, with the PAW files C_GW, Ga_d_GW and Sb_GW. The undoped host's Fermi surface for that many carriers comes from fine k-meshes of its primitive cell, in the same method, at 0 K, and gives the rigid bands' values. The unfolded band's shift and slope at 4 pairs of k-points then give the values with the dopant, and those with the same carriers in a uniform background in its place. Those points lie away from the array's Bragg planes, on HSE06's surface for the nearest of 0.5, 1, 2 or 3 carriers in the cell. An ordered array also slows an orbital just by mixing in the host's states that it folds nearby, as a random alloy wouldn't. So the slope is divided by that which the same mixture of up to 14 of the nearest would have in the rigid bands. The Fermi level and the edges keep the array's repulsion between those states, except among nearly level ones, whose mean is taken. The optical mass is ne²/ε₀ωp², with ωp unscreened, so a measured plasma edge lies lower by about √ε∞. It has no enhancement by phonons. None of these functionals has the carriers' dynamical screening, which narrows a real doped crystal's gap, and only the hybrid has part of their exchange. The absorption edge is the lowest vertical transition that the carriers don't block, whether or not it's allowed, with no excitons or band tails. The band that holds no carriers is taken to shift as its edge does. The array folds host states near the valence edge onto each other, and the dopant's self-consistent potential mixes them. The scattering potential is the root-mean-square matrix element between those that first become nearly level, about 0.32 eV from the edge and 0.73 Å⁻¹ apart, times the cell's volume. Where a second band is nearly level at the same wavevector, the mean includes the element with it too, which may be zero by symmetry. In the Born approximation the rate of scattering between them goes as its square. It isn't a mobility, and says nothing of scattering between other states. It's left out where the dopant mixes them strongly with further levels.", "known_error": "The masses missed our check against measured plasma energies: for 10 pairs of host and dopant, HSE06's median error was 32%, and the meta-GGAs' 19 to 34%. In HSE06, Mo in In₂O₃ got no mass, and counts as a miss. P in Ge was within 1%, Sn in In₂O₃ about 10% too light, C in GaAs 45% too heavy, and Nb in SrTiO₃ 65% too light. Two labs' masses for Al in ZnO themselves differ by a factor of 1.8. The rise of the absorption edge, or of the Fermi level over the valence edge, missed our check: for 10 donors in oxides and GaN, HSE06's was always above the measured one, by a median of 0.24 eV, or 82%, and the meta-GGAs' by 0.23 to 0.29 eV. It had the right order in 39 of the 41 pairs of one lab's samples that differ by over 0.05 eV. The gap's narrowing by carriers missed our check: for Si in β-Ga₂O₃ and Zn in GaAs, HSE06 gave only about 12% of that inferred from measurements, and the meta-GGAs about 5%. In our tests on F in ZnO and Al in Si, a cutoff of 620 eV with finer grids moved the meta-GGAs' change of gap, Fermi level and mass by at most 1%. For Al in 54 atoms of Si, a finer k-mesh moved HSE06's by 3%, 1% and under 1%. The array's shape matters. For 147 dopants in two shapes of cell, scaled to one concentration, r²SCAN's change of gap differed by a median of 0.012 eV (28% of it), and for one in ten by over 0.04 eV, or more than its own size. Between two shapes of cell, for 120 donors and acceptors in r²SCAN, the dopant's effect on the Fermi level differed by a median of 0.006 eV (2% of its depth), and for one in ten by over 0.04 eV (9%). Its effect on the mass differed by under 4% of the mass for nine in ten. ", "HSE06, a screened hybrid": {"k_mesh": "2×2×2, shifted off Γ", "spin": "It was run without spin.", "outcome": "Each dopant gives 1 free hole to the host's valence band, or 1.1×10²¹ cm⁻³.", "undoped_gap_eV": 0.838, "gap_change_eV": -0.489, "conduction_edge": {"shift_eV": -0.445, "weight_kept_percent": 81, "on_the_dopant_percent": 5.0, "split_between": [{"shift_eV": -0.445, "weight_percent": 81}, {"shift_eV": 1.526, "weight_percent": 10}]}, "valence_edge": {"shift_eV": 0.044, "weight_kept_percent": 91, "on_the_dopant_percent": 2.1}, "next_valleys": [{"band": "conduction", "at": "L", "from_the_edge_when_undoped_eV": 0.178, "change_eV": 0.359}, {"band": "conduction", "at": "0.81 of the way from Γ to X", "from_the_edge_when_undoped_eV": 0.527, "change_eV": 0.431}], "free_holes": {"with_the_dopant": {"fermi_level_below_the_valence_edge_eV": 0.327, "fermi_level_below_the_conduction_edge_eV": 0.676, "optical_mass_in_electron_masses": 0.36, "unscreened_plasma_energy_eV": 2.05}, "undoped_in_a_uniform_background": {"gap_change_eV": -0.028, "fermi_level_below_the_valence_edge_eV": 0.388, "absorption_edge's_rise_eV": 0.653, "optical_mass_in_electron_masses": 0.344, "unscreened_plasma_energy_eV": 2.1}, "undoped_with_rigid_bands": {"fermi_level_below_the_valence_edge_eV": 0.386, "absorption_edge's_rise_eV": 0.679, "optical_mass_in_electron_masses": 0.344, "unscreened_plasma_energy_eV": 2.1, "states_at_the_fermi_level_per_eV_cm3": 4.7e+21}}, "band_at_the_fermi_surface": {"slope_over_the_undoped_band's": 0.96, "at_each_pair_of_k_points": [0.97, 0.93, 0.96, 0.96], "with_only_the_seven_nearest_put_down_to_the_array": 0.95, "with_the_array's_own_slowing": 0.9, "weight_kept_percent": 85, "on_the_dopant_percent": 1.1, "mostly_in_its_shell": "p", "on_the_replaced_atom_when_undoped_percent": 4.8}, "scattering_potential_for_holes_eV_ang3": 130.0}, "r²SCAN, a meta-GGA": {"k_mesh": "6×6×6, shifted off Γ", "spin": "It was run without spin.", "outcome": "Each dopant gives 1 free hole to the host's valence band, or 1.1×10²¹ cm⁻³.", "gap_change_eV": -0.451, "conduction_edge": {"shift_eV": -0.443, "weight_kept_percent": 80, "on_the_dopant_percent": 5.2, "split_between": [{"shift_eV": -0.443, "weight_percent": 80}, {"shift_eV": 1.484, "weight_percent": 10}]}, "valence_edge": {"shift_eV": 0.008, "weight_kept_percent": 91, "on_the_dopant_percent": 2.4}, "next_valleys": [{"band": "conduction", "at": "L", "from_the_edge_when_undoped_eV": 0.195, "change_eV": 0.354}, {"band": "conduction", "at": "0.81 of the way from Γ to X", "from_the_edge_when_undoped_eV": 0.559, "change_eV": 0.418}], "free_holes": {"with_the_dopant": {"fermi_level_below_the_valence_edge_eV": 0.326, "fermi_level_below_the_conduction_edge_eV": 0.38, "optical_mass_in_electron_masses": 0.364, "unscreened_plasma_energy_eV": 2.04}, "undoped_in_a_uniform_background": {"gap_change_eV": 0.001, "fermi_level_below_the_valence_edge_eV": 0.385, "absorption_edge's_rise_eV": 0.692, "optical_mass_in_electron_masses": 0.345, "unscreened_plasma_energy_eV": 2.1}, "undoped_with_rigid_bands": {"fermi_level_below_the_valence_edge_eV": 0.388, "absorption_edge's_rise_eV": 0.693, "optical_mass_in_electron_masses": 0.343, "unscreened_plasma_energy_eV": 2.1, "states_at_the_fermi_level_per_eV_cm3": 4.8e+21}, "rigid_bands'_change_with_spin_orbit_coupling": {"fermi_level's_depth_eV": 0.197, "optical_mass_percent": 30}}, "band_at_the_fermi_surface": {"slope_over_the_undoped_band's": 0.94, "at_each_pair_of_k_points": [0.96, 0.92, 0.95, 0.94], "with_only_the_seven_nearest_put_down_to_the_array": 0.94, "with_the_array's_own_slowing": 0.89, "weight_kept_percent": 85, "on_the_dopant_percent": 1.2, "mostly_in_its_shell": "p", "on_the_replaced_atom_when_undoped_percent": 4.7}, "scattering_potential_for_holes_eV_ang3": 120.0}, "TASK, a meta-GGA made for band gaps": {"k_mesh": "6×6×6, shifted off Γ", "spin": "It was run without spin.", "outcome": "Each dopant gives 1 free hole to the host's valence band, or 1.1×10²¹ cm⁻³.", "gap_change_eV": -0.494, "conduction_edge": {"shift_eV": -0.479, "weight_kept_percent": 80, "on_the_dopant_percent": 5.4, "split_between": [{"shift_eV": -0.479, "weight_percent": 80}, {"shift_eV": 1.546, "weight_percent": 11}]}, "valence_edge": {"shift_eV": 0.015, "weight_kept_percent": 91, "on_the_dopant_percent": 2.3}, "next_valleys": [{"band": "conduction", "at": "L", "from_the_edge_when_undoped_eV": 0.225, "change_eV": 0.371}, {"band": "conduction", "at": "0.81 of the way from Γ to X", "from_the_edge_when_undoped_eV": 0.683, "change_eV": null}], "free_holes": {"with_the_dopant": {"fermi_level_below_the_valence_edge_eV": 0.35, "optical_mass_in_electron_masses": 0.351, "unscreened_plasma_energy_eV": 2.08}, "undoped_in_a_uniform_background": {"gap_change_eV": 0.002, "fermi_level_below_the_valence_edge_eV": 0.412, "absorption_edge's_rise_eV": 0.711, "optical_mass_in_electron_masses": 0.332, "unscreened_plasma_energy_eV": 2.14}, "undoped_with_rigid_bands": {"fermi_level_below_the_valence_edge_eV": 0.415, "absorption_edge's_rise_eV": 0.712, "optical_mass_in_electron_masses": 0.33, "unscreened_plasma_energy_eV": 2.14, "states_at_the_fermi_level_per_eV_cm3": 4.5e+21}}, "band_at_the_fermi_surface": {"slope_over_the_undoped_band's": 0.94, "at_each_pair_of_k_points": [0.95, 0.92, 0.94, 0.94], "with_only_the_seven_nearest_put_down_to_the_array": 0.93, "with_the_array's_own_slowing": 0.89, "weight_kept_percent": 86, "on_the_dopant_percent": 1.2, "mostly_in_its_shell": "p", "on_the_replaced_atom_when_undoped_percent": 4.8}, "scattering_potential_for_holes_eV_ang3": 120.0}, "LAK, a meta-GGA made for gaps and bonding": {"k_mesh": "6×6×6, shifted off Γ", "spin": "It was run without spin.", "outcome": "Each dopant gives 1 free hole to the host's valence band, or 1.1×10²¹ cm⁻³.", "gap_change_eV": -0.487, "conduction_edge": {"shift_eV": -0.465, "weight_kept_percent": 80, "on_the_dopant_percent": 4.9, "split_between": [{"shift_eV": -0.465, "weight_percent": 79}, {"shift_eV": 1.408, "weight_percent": 11}]}, "valence_edge": {"shift_eV": 0.022, "weight_kept_percent": 91, "on_the_dopant_percent": 2.3}, "next_valleys": [{"band": "conduction", "at": "L", "change_eV": 0.377}, {"band": "conduction", "at": "0.81 of the way from Γ to X", "from_the_edge_when_undoped_eV": 0.467, "change_eV": 0.446}], "free_holes": {"with_the_dopant": {"fermi_level_below_the_valence_edge_eV": 0.329, "optical_mass_in_electron_masses": 0.37, "unscreened_plasma_energy_eV": 2.02}, "undoped_in_a_uniform_background": {"gap_change_eV": -0.01, "fermi_level_below_the_valence_edge_eV": 0.387, "absorption_edge's_rise_eV": 0.668, "optical_mass_in_electron_masses": 0.351, "unscreened_plasma_energy_eV": 2.08}, "undoped_with_rigid_bands": {"fermi_level_below_the_valence_edge_eV": 0.388, "absorption_edge's_rise_eV": 0.68, "optical_mass_in_electron_masses": 0.349, "unscreened_plasma_energy_eV": 2.08, "states_at_the_fermi_level_per_eV_cm3": 4.7e+21}}, "band_at_the_fermi_surface": {"slope_over_the_undoped_band's": 0.94, "at_each_pair_of_k_points": [0.96, 0.92, 0.95, 0.95], "with_only_the_seven_nearest_put_down_to_the_array": 0.94, "with_the_array's_own_slowing": 0.89, "weight_kept_percent": 85, "on_the_dopant_percent": 1.2, "mostly_in_its_shell": "p", "on_the_replaced_atom_when_undoped_percent": 4.7}, "scattering_potential_for_holes_eV_ang3": 120.0}}, "run_times": ["PBEsol relaxation of a doped cell in VASP, 6 runs (64 atoms): 213 to 533 s each on 16 vCPUs (AMD EPYC, Intel Xeon).", "r²SCAN relaxation of a doped cell in VASP, 2 runs (64 atoms): 1,148 to 5,600 s each on 32 vCPUs (AMD EPYC, Intel Xeon).", "r²SCAN relaxation of a doped cell in VASP (32 atoms): 649 s on 16 vCPUs (AMD EPYC).", "r²SCAN bands of the doped cell in VASP (32 atoms): 507 s on 32 vCPUs (AMD EPYC).", "r²SCAN stress of the doped cell in VASP (32 atoms): 1,375 s on 16 vCPUs (Intel Xeon).", "r²SCAN stress of the undoped cell in VASP (32 atoms): 718 s on 16 vCPUs (AMD EPYC).", "r²SCAN bands of the undoped cell in VASP (32 atoms): 715 s on 32 vCPUs (Intel Xeon).", "r²SCAN bands of the undoped cell with carriers in a uniform background in VASP (32 atoms): 478 s on 32 vCPUs (AMD EPYC).", "TASK bands of the doped cell in VASP (32 atoms): 337 s on 32 vCPUs (AMD EPYC).", "TASK bands of the undoped cell in VASP (32 atoms): 531 s on 32 vCPUs (Intel Xeon).", "TASK bands of the undoped cell with carriers in a uniform background in VASP (32 atoms): 555 s on 32 vCPUs (AMD EPYC).", "LAK bands of the doped cell in VASP (32 atoms): 603 s on 32 vCPUs (Intel Xeon).", "LAK bands of the undoped cell in VASP (32 atoms): 472 s on 32 vCPUs (Intel Xeon).", "LAK bands of the undoped cell with carriers in a uniform background in VASP (32 atoms): 356 s on 32 vCPUs (AMD EPYC).", "HSE06 bands of the doped cell in VASP (32 atoms): 2,385 s on 32 vCPUs (AMD EPYC).", "HSE06 bands of the undoped cell in VASP (32 atoms): 2,316 s on 32 vCPUs (Intel Xeon).", "HSE06 bands of the undoped cell with carriers in a uniform background in VASP (32 atoms): 2,280 s on 32 vCPUs (Intel Xeon)."]}